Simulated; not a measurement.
{"formula": "KNa(SH)2", "space_group": "C2/m", "property": "band gap", "method": {"name": "HSE06, without phonons or spin–orbit coupling, but for the values that name the coupling", "program": "dft", "known_error": "In our tests on crystals other than halides to which it gave 4 to 6 eV, HSE06 missed 14 measured band gaps by 0.4 eV on average, nearly always too narrow, and 28 edges of absorption by as much, either way."}, "structure": {"cell": {"a": 6.579, "b": 4.416, "c": 7.865, "beta": 90.34}, "sites": [["K", "2a", 0, 0, 0], ["Na", "2c", 0, 0, 0.5], ["H", "4i", 0.4344, 0, 0.7127], ["S", "4i", 0.3611, 0, 0.2734]], "relaxed_in": "r²SCAN+rVV10", "starting_structure": "a calculated one from the Open Quantum Materials Database"}, "values": {"band_gap_eV": 4.33, "gap_type": "direct", "valence_top_at": "Γ", "conduction_bottom_at": "Γ", "least_direct_gap_eV": 4.33, "band_gap_with_spin_orbit_eV": 4.33}, "ground_state": {"method": "r²SCAN+rVV10", "program": "dft", "energy_above_hull_meV_per_atom": 10, "band_gap_eV": 3.74, "magnetic_order": "none"}, "notes_on_the_results": {"notes": ["Spin–orbit coupling doesn't change the gap in r²SCAN on this structure, and so is taken not to change HSE06's.", "The remaining notes are on the crystal's structure and ground state.", "The crystal's relaxation began in space group C2 with 6 atoms in the primitive cell, and ended within 0.03 Å of the higher symmetry of space group C2/m."]}, "run_times": {"this_property": ["HSE06 single point with band energies (6 atoms, 50 k-points, bands at 1 k-point): 7 s on 16 vCPUs (Intel Xeon).", "r²SCAN single point, 2 runs (6 atoms): 6 s (96 k-points) and 15 s (336 k-points) on 4 vCPUs (Intel Xeon).", "r²SCAN single point with band energies, 2 runs (6 atoms, 96 k-points): 7 s (bands at 5 k-points) and 9 s (bands at 164 k-points) on 4 vCPUs (Intel Xeon).", "r²SCAN+SOC single point with band energies (6 atoms, 96 k-points, with a search for the band edges over many further k-points): 6 s on 16 vCPUs (Intel Xeon).", "Together these used 5.9 vCPU-minutes.", "Of these, the runs added for a study of the band edges with spin–orbit coupling (methods run: r²SCAN, r²SCAN+SOC) used 4.1 vCPU-minutes.", "A calculation may also rest on runs that weren't added for it."]}}